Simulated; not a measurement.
{"formula": "ZnSe0.636S0.364", "space_group": "F-43m", "property": "random alloy", "of": {"alloy": "ZnSe1-xSx", "x": 0.364}, "method": {"name": "r²SCAN on a special quasirandom cell of 110 atoms, at 0 K and without the entropy of mixing; the gap is HSE06's without spin–orbit coupling, self-consistent on one k-point, plus what a dense mesh adds in the end members, and with degenerate band edges averaged", "program": "The DFT code, and icet 4.0 for the arrangement", "known_error": "In our tests on 14 alloys of tetrahedral semiconductors, the gap (with spin–orbit coupling, where that was calculated) was on average 0.2 eV narrower than the measured one (mostly at low temperature); outside the nitrides the bowing was on average 0.1 eV off, and usually too small; and six alloys' interaction parameters lay on average 0.03 eV from those fitted to phase diagrams, usually above."}, "notes": ["The distances are means over each shared site's 4 nearest atoms.", "The formation energy is relative to hcp Zn, orthorhombic S₈ and trigonal Se.", "Our list of phases has no other structure of this formula, so none was compared."], "values": {"band_gap_eV": 2.69, "band_gap_with_spin_orbit_eV": 2.6, "gap_type": "direct", "valence_top_at": "Γ", "conduction_bottom_at": "Γ", "bowing_at_this_x_eV": 0.35, "end_members_gaps_in_this_structure_eV": {"ZnSe": 2.42, "ZnS": 3.38}, "mixing_energy_meV_per_atom": 7.3, "interaction_parameter_eV_per_shared_site": 0.063, "formation_energy_eV_per_atom": -0.891, "density_g_per_cm3": 4.91, "volume_Å3_per_atom": 21.53, "volume_above_vegards_law_percent": -0.1, "mean_nearest_neighbour_distances_Å": {"Zn–Se": 2.44, "Zn–S": 2.35}}, "structure": {"cell": {"a": 5.564}, "sites": [["Zn", "4a", 0, 0, 0], [{"Se": 0.636, "S": 0.364}, "4c", 0.25, 0.25, 0.25]], "relaxed_in": "r²SCAN", "starting_structure": "one between the relaxed ZnSe and ZnS, both begun in the structure of ZnSe, which is a measured one from the Crystallography Open Database"}, "ground_state": {"method": "r²SCAN", "program": "dft", "energy_above_hull_meV_per_atom": 7}, "notes_on_the_results": {"notes": ["The gap with spin–orbit coupling is HSE06's, less the 0.09 eV that the coupling takes from r²SCAN's gap in this cell.", "The structure is the supercell's average, in ZnSe's symmetry, and the atoms lie up to 0.14 Å from its sites. A learned potential took the relaxation's first steps, and DFT finished it."]}, "run_times": {"this_property": ["r²SCAN single point, 6 runs (2 atoms): from 1 s (9×9×9 k-mesh) to 11 s (440 k-points) on 4 vCPUs, summing to 21 s.", "r²SCAN relaxation, 2 runs (2 atoms, 6×6×6 k-mesh): 3 s (3 steps) and 4 s (2 steps) on 4 vCPUs (Intel Xeon).", "r²SCAN relaxation (110 atoms, 2×2×2 k-mesh, 4 steps): 10 min on 16 vCPUs (AMD EPYC).", "r²SCAN single point with band energies, 6 runs (2 atoms): from 1 s (6×6×6 k-mesh, bands at 2 k-points) to 5 s (55 k-points, bands at 1 k-point) on 4 vCPUs, summing to 15 s.", "r²SCAN single point with band energies (110 atoms, 1 k-point, bands at 1 k-point): 72 s on 16 vCPUs (AMD EPYC).", "The learned potential PET-MAD, first guess at the structure, which DFT may not use (2 atoms): 10 s on 4 vCPUs (Intel Xeon).", "The learned potential PET-MAD, relaxations of the shaken end members, with the choice of their supercell (110 atoms): 51 s on 4 vCPUs (Intel Xeon).", "HSE06 single point with band energies, 4 runs (2 atoms, bands at 1 k-point): from 4 s to 12 s (both of those: 6×6×6 k-mesh) on 16 vCPUs (AMD EPYC), summing to 30 s.", "icet and the learned potential PET-MAD, search for a special quasirandom structure, and its relaxation to start DFT from (110 atoms): 29 s on 4 vCPUs (Intel Xeon).", "r²SCAN+SOC single point with band energies, 2 runs (2 atoms, 55 k-points, bands at 1 k-point): 5 to 10 s each on 4 vCPUs.", "r²SCAN+SOC single point with band energies (110 atoms, 1 k-point, bands at 1 k-point): 24 min on 32 vCPUs (AMD EPYC).", "HSE06 single point with unfolded bands (110 atoms, 1 k-point, bands at 1 k-point): 10 min on 32 vCPUs (AMD EPYC).", "Together these used 22 vCPU-hours.", "Its runs, timed or not, include those on its pure end members."]}}